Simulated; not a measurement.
{"fragment": "CH2C(O)CHCC", "formula": "C5H3O", "face": "Ru(10-11)", "about": "Part of a network of reactions for the thermal atomic layer deposition of Ru on itself. The slab was cut from the crystal at rev-vdW-DF2's lattice (a = 2.711, c = 4.276 Å), and is 6.5 Å thick, with its lowest 50% of atoms held. In rev-vdW-DF2 its surface energy is 10% above that of the lowest face that was tried, (0001). In rev-vdW-DF2's tests of this slab with Cl, CO and an adatom, a finer k-mesh than the energies' moved an energy of adsorption by up to 0.02 eV (1.0%), a wider cell (where the site was the same) by 0.008 eV (0.4%), and more held layers by 0.09 eV (4.8%), where the percentages are of those energies' mean size.", "method": "Plane-wave PAW DFT. rev-vdW-DF2 made the structures and vibrations, from starts that learned potentials proposed, and r²SCAN+rVV10, optB88-vdW and RPBE are single points on those structures. optB88-vdW is close kin to rev-vdW-DF2, so their agreement shows little, and RPBE has no dispersion, so it binds large fragments too weakly. A star marks what is adsorbed. Each fragment is alone in its cell on a clean face, where a film that grows is crowded and rough. Energies are electronic, with no zero-point energy unless they say so. The slab is Ru56, with its lowest 28 atoms held, in a cell of 0.93 nm² by 22.5 Å, with a dipole correction. Its k-mesh is 2×2 shifted for structures and 3×3 for energies, which are extrapolated from a Gaussian smearing of 0.2 eV. Each energy had a search for lower electronic states. rev-vdW-DF2's also tested for a magnet, and the other methods have spin only where it found one. Free molecules and solids were relaxed in rev-vdW-DF2 too, in cells and meshes of their own, and each method has one cutoff for them and the slab. Atoms count as bonded within 1.22 times the sum of their covalent radii plus 0.1 Å, and hollows of different stacking aren't told apart. Wavenumbers are with the slab held still, so by the reduced mass the stretch of a bond to one of its atoms is too low, by up to about half where that atom is much the lighter.", "search": "The learned potential PET-MAD relaxed 112 starts, which were made by docking it at random sites. It then tried 96 changes to the lowest. Another learned potential relaxed 144 more starts. DFT relaxed 5 of the proposed structures.", "known_errors": ["Against 9 binding energies of H, O and small molecules on Ru, Rh and Ir, derived from measurements, the mean absolute error was 0.33 eV (29% of the mean size) in rev-vdW-DF2, 0.49 (43%) in r²SCAN+rVV10, 0.33 (29%) in optB88-vdW and 0.29 (25%) in RPBE. In rev-vdW-DF2, all of them were too strong. RPBE's error is mostly that of NH₃ and two alkanes, which it binds too weakly or not at all. In rev-vdW-DF2, 7 differences between them of over 0.2 eV (0.61 on average) were 25% off, and 100% had the right sign. So rev-vdW-DF2 missed our pass mark (0.2 eV and 25%, with differences under 50% off and 85% right in sign). Trends between faces are barely tested. No measured case had a halogen, a precursor or a large ligand, or was on Mo or a compound.", "A random 75 early fragments were searched again, about three times as hard and from another seed. In rev-vdW-DF2 that found a state over 0.1 eV lower (3% of a mean formation energy) in 6 of them, by at most 0.8 eV. The larger ones among them had had about 50 to 65 starts on PET-MAD, where later ones have 112."], "first_starts_that_became_something_else_on_PET-MAD": {"CH2C(O)CCC* + H*": 3, "cyclo[C(C)CH2C(O)CH]*": 1}, "formation_energy_eV": {"reaction": "5 CH4(g) + H2O(g) → CH2C(O)CHCC* + 9.5 H2(g)", "rev-vdW-DF2": 4.28, "r²SCAN+rVV10": 4.71, "optB88-vdW": 4.4, "RPBE": 6.5, "range": "2.22 eV, 45% of their mean size (0.43 eV without RPBE)", "signs": "agree"}, "in_rev-vdW-DF2": {"bonded": "C to 4 Ru; C to 2 Ru; C to 1 Ru (×2); O to 1 Ru", "bonds_to_the_slab_Å": {"C1–Ru(s)": [1.99, 2.08, 2.27, 2.43], "C2–Ru(s)": [2.06, 2.16], "C3–Ru(s)": [2.19], "C6–Ru(s)": [2.19], "O9–Ru(s)": [2.05]}, "own_bonds_Å": {"C1–C2": 1.4, "C2–C3": 1.43, "C3–H4": 1.1, "C3–C5": 1.46, "C5–C6": 1.44, "C6–H7": 1.09, "C6–H8": 1.1, "C5–O9": 1.33}, "bader_charge_e": -1.28, "bader_charges_e": {"C1": -0.49, "C2": -0.27, "C3": -0.09, "H4": 0.07, "C5": 0.62, "C6": -0.16, "H7": 0.06, "H8": 0.03, "O9": -1.04}, "work_function_eV": {"clean": 5.2, "with_it": 4.95}, "d_band_centre_of_the_bonded_atoms_when_clean_eV": -1.38, "largest_move_of_a_slab_atom_Å": 0.15, "wavenumbers_cm-1": "95 165 230 300 331 350 367 422 453 506 517 589 615 684 811 856 919 982 1082 1198 1278 1298 1382 1390 2925 3009 3055", "poses_and_their_eV_above_it_on_the_structures_mesh": [["C to 4 Ru; C to 2 Ru; C to 1 Ru (×2); O to 1 Ru", 0.0], ["C to 4 Ru; C to 2 Ru; C to 1 Ru (×2); O to 1 Ru", 0.03], ["C to 4 Ru; C to 2 Ru; C to 1 Ru (×3); O to 1 Ru", 0.07], ["C to 4 Ru; C to 2 Ru; C to 1 Ru (×3); O to 1 Ru", 0.15]], "structure_Å": "C1 0.00 0.00 0.93; C2 0.16 -1.27 1.49; C3 1.41 -1.77 1.96; H4 2.10 -1.07 2.45; C5 1.86 -3.16 1.95; C6 0.99 -4.30 1.90; H7 1.41 -5.22 2.33; H8 -0.05 -4.12 2.21; O9 3.17 -3.31 2.04; Ru(s) 1.33 1.12 -0.22; Ru(s) 1.42 -1.59 -0.23; Ru(s) -1.34 1.19 0.05; Ru(s) -1.32 -1.66 0.11; Ru(s) 1.31 -4.35 -0.26; Ru(s) 3.68 -3.01 0.07"}, "run_times": ["a search for a fragment's poses with the learned potential PET-MAD (65 atoms): 489 s on 16 vCPUs (AMD EPYC).", "relaxations with a learned potential, and not DFT (65 atoms): 12 s on one shared H100.", "rev-vdW-DF2 relaxation of a slab, 6 runs (56 to 65 atoms): 27 to 161 s each on 16 vCPUs (AMD EPYC, Intel Xeon).", "rev-vdW-DF2 single point on a slab, with a search for lower electronic states, 3 runs (56 to 65 atoms): 19 to 581 s each on 16 vCPUs (AMD EPYC, Intel Xeon).", "r²SCAN+rVV10 single point on a slab, with a search for lower electronic states, 2 runs (56 to 65 atoms): 134 to 137 s each on 16 vCPUs (AMD EPYC).", "optB88-vdW single point on a slab, with a search for lower electronic states, 2 runs (56 to 65 atoms): 45 to 46 s each on 16 vCPUs (AMD EPYC).", "RPBE single point on a slab, with a search for lower electronic states, 2 runs (56 to 65 atoms): 25 to 65 s each on 16 vCPUs (AMD EPYC, Intel Xeon).", "rev-vdW-DF2 force constants of an adsorbate by finite differences in the DFT code, 2 runs (65 atoms): 320 to 1,073 s each on 16 vCPUs (AMD EPYC, Intel Xeon)."]}